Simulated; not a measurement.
{"formula": "Mg8RhPd2", "space_group": "C2/m", "property": "Bader charges", "method": {"name": "r²SCAN, with Bader's analysis of the density", "program": "our DFT code", "known_error": "In our tests on over 100 crystals, our DFT code's and VASP's mean charges of an element differed by 0.01 e in the median, and by about 0.3 e at most, in perchlorates, where our DFT code's match a calculation with all the electrons."}, "notes": ["A Bader charge is not an oxidation state: in a salt it's usually smaller, and in an alloy it also counts how the atoms share the space.", "Our own script averages the atoms' charges, and gives any maximum of the density on a bond between two like atoms of a non-metal or metalloid to those atoms.", "Electrons between the atoms, as in an electride, count as an atom's unless the density has a maximum there."], "structure": {"cell": {"a": 14.791, "b": 4.508, "c": 6.466, "beta": 111.27}, "sites": [["Mg", "4i", 0.1097, 0, 0.4374], ["Mg", "4i", 0.1642, 0, 0.9248], ["Mg", "4i", 0.3235, 0, 0.7576], ["Mg", "4i", 0.4745, 0, 0.2306], ["Rh", "2a", 0, 0, 0], ["Pd", "4i", 0.3079, 0, 0.3254]], "relaxed_in": "r²SCAN", "starting_structure": "a calculated one from the Alexandria database"}, "values": {"mean_charges_e": {"Mg": 1.45, "Rh": -4.57, "Pd": -3.51}, "mean_basin_volumes_Å3": {"Mg": 7.3, "Rh": 53.1, "Pd": 44.9}}, "ground_state": {"method": "r²SCAN", "program": "our DFT code", "energy_above_hull_meV_per_atom": 32, "magnetic_order": "none"}, "run_times": {"this_property": ["Our DFT code, r²SCAN single point with Bader charges (11 atoms, 480 k-points): 15 s on 16 vCPUs (AMD EPYC)."]}}